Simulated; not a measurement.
{"reaction": "ScEt3 → ScHEt2 + C2H4", "what": "β-Hydride elimination from Et in triethylscandium, in the gas", "ligands": {"Et": "ethyl"}, "about": "Each species is calculated as one uncharged molecule in vacuum, in its lowest form found, whatever its form in a real solid, liquid or vapour. Molecules are chosen to fill series, and some have never been made.", "series": ["β-Hydride elimination from Et in MEt3, in the gas", "β-Hydride elimination from X in ScX3, in the gas"], "method": {"program": "The DFT code, in Gaussian basis sets, with all electrons and scalar relativity (X2C).", "structures": "Shapes, conformers and spins were searched with the learned potential OrbMol-v2. The lowest few of each spin were then relaxed in PBE0-D3(BJ), which also gave the harmonic vibrations. That used x2c-TZVPPall on C and H, and the energies' basis on other atoms.", "energies": "Single points on those structures, each with a search for lower electronic states, in x2c-TZVPPall (quadruple zeta from K on) with added diffuse functions, and with no counterpoise correction. Open shells are unrestricted, and so is a singlet where that lowers it. Each species has the spin that is lowest in ωB97M-V, which is the main method. ωB97M(2) is a double hybrid.", "CCSD(T)": "On restricted Hartree–Fock orbitals, in x2c-TZVPPall, plus MP2's change on going to x2c-QZVPPall with added diffuse functions. Hf to Hg instead have cc-pwCVTZ-PP and cc-pwCVQZ-PP, with core potentials. The valence is correlated, with any shells just under it, and the rest is frozen. It isn't extrapolated to a complete basis.", "thermal_terms": "An ideal gas at 1 bar, of rigid rotors with PBE0-D3(BJ)'s unscaled harmonic vibrations. The entropy of modes under about 100 cm⁻¹ is damped by Grimme's formula. Only one conformer counts, so entropies and free energies of floppy molecules are rough. All the methods share these terms, and the spin–orbit shift.", "charges_and_bond_orders": "Intrinsic charges and spin populations come from the DFT code's own form of intrinsic atomic orbitals, and bond orders are Wiberg–Mayer indices in similar orbitals.", "spin_orbit_coupling": "Only degenerate radicals' first-order lowering is counted, from their PBE0 orbitals, or for a free atom from the DFT code's built-in PBE atom."}, "check_against_measurements": "This kind of step is unchecked, as the check had no such case. On 16 measured enthalpies of reductive elimination (of H2, CH4, SiH4 or a halogen, mostly from groups 13 and 14), ωB97M-V is off by a mean of 11 kJ/mol (3.7%), and passes the marks that were set beforehand.", "check_of_the_search": "Of 139 random reactions that were searched again, with 2.5 times the effort and other random starts, 0 of 263 species and 2 of 32 saddles came out over 4 kJ/mol lower. The largest fall in a barrier was 41 kJ/mol (13%). The reaction enthalpies moved by a mean of 0.1 kJ/mol (0.04%). That leaves out 1 whose repeat hadn't ended.", "products_less_reactants": {"enthalpy_at_298_K_kJ_per_mol": {"ωB97M-V": 115.1, "PBE0-D3(BJ)": 132.1, "r²SCAN-D4": 129.0, "ωB97M(2)": 119.5, "CCSD(T)": 119.1}, "agreement": "The 5 values agree on its sign. They span 17 kJ/mol, or 15% of ωB97M-V's.", "its_parts_kJ_per_mol": {"ωB97M-V electronic energy": 131.1, "spin–orbit shift": 0.0, "PBE0-D3(BJ) zero-point energy": -17.7, "heating to 298 K": 1.7}, "PBE0-D3(BJ)_entropy_at_298_K_J_per_mol_K": 146, "ωB97M-V_Gibbs_energy_at_1_bar_kJ_per_mol": {"298 K": 71, "500 K": 40, "700 K": 9}, "D3(BJ)_dispersion's_part_of_PBE0's_value_kJ_per_mol": 11.2}, "barrier": {"path": "One step, in the reactant's spin, in which a hydrogen moves from the ligand's β carbon to the centre, through a four-membered ring. No other mechanism was searched, and one may be faster.", "search": "It's the lowest found in 32 tries with the learned potential OrbMol-v2, refined in PBE0-D3(BJ). It was followed downhill to both sides in PBE0-D3(BJ) too.", "check_against_measurements": "This reaction counts as unchecked, as the check had too few cases like it. A check on 9 measured activation energies (of β-hydride elimination from alkyls of B, Al and Ga, and of the decay of SiH4, Si2H6 and GeH4) missed its marks, as only 5 gave a saddle in PBE0. With ωB97M-V added for such saddles, 9 of the same cases give one, and ωB97M-V is off by a mean of 10 kJ/mol (6.3%), and most on Si2H6, whose saddle lies under its products. Its changes between like molecules are 83% off, and too few are clear for a verdict.", "notes": ["In enthalpy the saddle lies below the separate products, so parting those takes more than this barrier."], "from_the_separate_reactants_to_the_saddle_without_tunnelling": {"enthalpy_at_298_K_kJ_per_mol": {"ωB97M-V": 75.8, "PBE0-D3(BJ)": 80.7, "r²SCAN-D4": 74.8, "ωB97M(2)": 78.0, "CCSD(T)": 75.9}, "agreement": "The 5 values agree on its sign. They span 6 kJ/mol, or 8% of ωB97M-V's.", "its_parts_kJ_per_mol": {"ωB97M-V electronic energy": 88.3, "spin–orbit shift": 0.0, "PBE0-D3(BJ) zero-point energy": -10.3, "heating to 298 K": -2.3}, "PBE0-D3(BJ)_entropy_at_298_K_J_per_mol_K": -24, "ωB97M-V_Gibbs_energy_at_1_bar_kJ_per_mol": {"298 K": 83, "500 K": 86, "700 K": 89}, "D3(BJ)_dispersion's_part_of_PBE0's_value_kJ_per_mol": -0.3}, "saddle_in_PBE0-D3(BJ)": {"imaginary_wavenumber_cm⁻¹": 97, "breaking": [{"bond": "C–H", "length_Å": 2.183, "order": 0.15}, {"bond": "Sc–C", "length_Å": 2.493, "order": 0.24}], "forming": [{"bond": "Sc–H", "length_Å": 1.889, "order": 0.57}], "moving_hydrogen's_intrinsic_charge_e": -0.39, "centre's_intrinsic_charge_e": 1.22, "atoms_Å": "Sc 0.000 0.000 0.000; C -2.150 -1.427 -0.750; C -0.985 -2.034 -1.053; H -2.686 -1.641 0.165; H -2.674 -0.804 -1.462; H -1.809 0.488 0.239; H -0.510 -1.892 -2.019; H -0.522 -2.740 -0.371; C 0.600 0.618 2.396; C 1.096 -0.667 1.748; H 0.249 0.516 3.426; H 1.346 1.415 2.377; H -0.312 1.053 1.892; H 0.683 -1.552 2.239; H 2.183 -0.741 1.742; C 0.614 2.302 -0.900; C 1.121 1.022 -1.550; H -0.303 2.149 -0.260; H 1.354 2.759 -0.239; H 0.268 3.071 -1.595; H 2.208 0.972 -1.589; H 0.723 0.898 -2.562"}}, "rates": {"method": "Transition-state theory for this one path, with no tunnelling or recrossing. It's capped where the step or its reverse would outrun the collisions of hard spheres 5 Å across. It's the forward rate alone, in the high-pressure limit, so a small molecule at a reactor's pressure can be far slower, and a surface far faster. The rates aren't checked against measurements, and an error of 10 kJ/mol changes one 8-fold at 300 °C. The methods share their entropies, whose error can be tenfold too, and isn't in the spread.", "200 °C": {"log10_of_the_rate_per_s": {"ωB97M-V": 3.5, "PBE0-D3(BJ)": 3.0, "r²SCAN-D4": 3.5, "ωB97M(2)": 3.3, "CCSD(T)": 3.5}, "spread_across_methods_in_powers_of_ten": 0.5, "in_ωB97M-V": {"set_by": "the saddle", "ΔH_kJ_per_mol": 75, "log10_of_the_prefactor_of_exp(−ΔH/RT)_per_s": 11.8}}, "300 °C": {"log10_of_the_rate_per_s": {"ωB97M-V": 5.1, "PBE0-D3(BJ)": 4.7, "r²SCAN-D4": 5.2, "ωB97M(2)": 4.9, "CCSD(T)": 5.1}, "spread_across_methods_in_powers_of_ten": 0.5, "in_ωB97M-V": {"set_by": "the saddle", "ΔH_kJ_per_mol": 75, "log10_of_the_prefactor_of_exp(−ΔH/RT)_per_s": 12.0}}, "400 °C": {"log10_of_the_rate_per_s": {"ωB97M-V": 6.3, "PBE0-D3(BJ)": 5.9, "r²SCAN-D4": 6.3, "ωB97M(2)": 6.1, "CCSD(T)": 6.2}, "spread_across_methods_in_powers_of_ten": 0.5, "in_ωB97M-V": {"set_by": "the saddle", "ΔH_kJ_per_mol": 75, "log10_of_the_prefactor_of_exp(−ΔH/RT)_per_s": 12.1}}}, "species": [{"species": "ScEt3", "name": "triethylscandium", "formula": "C6H15Sc", "spin": "singlet", "starts_relaxed": {"by the learned potential": 36, "by DFT, until clearly higher": 1}, "in_PBE0-D3(BJ)": {"bonds_to_the_centre": [{"ligand": "Et", "count": 3, "distances_Å": {"Sc–C": 2.175}, "bond_order": 0.72, "relaxed_force_constant_N_per_m": 165, "ligand's_intrinsic_charge_e": -0.43}], "angles_degrees": {"C–Sc–C": [117, 118, 124]}, "centre's_charge_e": {"intrinsic": 1.3, "Bader": 1.83}, "dipole_moment_D": 0.8, "highest_filled_level_eV": -5.91, "orbital_gap_eV": 5.25, "zero_point_energy_kJ_per_mol": 492.4, "entropy_at_298_K_J_per_mol_K": 465, "strongest_harmonic_infrared_bands_[cm⁻¹,km/mol]": [[555, 122], [565, 108], [2716, 109], [2726, 80], [3051, 101]], "atoms_Å": "Sc 0.000 0.000 0.000; C -2.494 -0.423 -0.336; C -1.440 -1.427 -0.787; H -3.383 -0.856 0.128; H -2.827 0.232 -1.144; H -2.145 0.282 0.472; H -1.514 -1.641 -1.854; H -1.519 -2.364 -0.231; C 1.665 -1.309 1.407; C 0.685 -0.322 2.040; H 2.638 -0.856 1.208; H 1.834 -2.227 1.974; H 1.325 -1.720 0.416; H 1.203 0.434 2.629; H -0.036 -0.836 2.681; C -0.018 2.505 -0.512; C 0.964 1.549 -1.180; H -0.429 2.124 0.465; H 0.397 3.469 -0.210; H -0.896 2.703 -1.132; H 1.992 1.753 -0.866; H 0.911 1.599 -2.267"}}, {"species": "ScHEt2", "name": "diethylhydridoscandium", "formula": "C4H11Sc", "spin": "singlet", "starts_relaxed": {"by the learned potential": 32, "by DFT, until clearly higher": 2}, "in_PBE0-D3(BJ)": {"bonds_to_the_centre": [{"ligand": "H", "count": 1, "distances_Å": {"Sc–H": 1.86}, "bond_order": 0.75, "relaxed_force_constant_N_per_m": 125, "ligand's_intrinsic_charge_e": -0.46}, {"ligand": "Et", "count": 2, "distances_Å": {"Sc–C": 2.155}, "bond_order": 0.76, "relaxed_force_constant_N_per_m": 174, "ligand's_intrinsic_charge_e": -0.4}], "angles_degrees": {"C–Sc–C": [122], "C–Sc–H": [119]}, "centre's_charge_e": {"intrinsic": 1.27, "Bader": 1.85}, "dipole_moment_D": 2.09, "highest_filled_level_eV": -6.32, "orbital_gap_eV": 5.24, "zero_point_energy_kJ_per_mol": 340.5, "entropy_at_298_K_J_per_mol_K": 392, "strongest_harmonic_infrared_bands_[cm⁻¹,km/mol]": [[290, 64], [585, 264], [1484, 526], [2710, 175], [3059, 68]], "atoms_Å": "Sc 0.000 0.000 0.000; H -1.595 0.955 -0.077; C 0.268 -0.748 2.412; C 0.108 -1.739 1.268; H -0.110 0.288 2.176; H -0.303 -0.980 3.314; H 1.311 -0.607 2.704; H -0.840 -2.280 1.335; H 0.928 -2.454 1.220; C 1.858 1.732 -0.077; C 1.677 0.684 -1.167; H 0.930 1.918 0.537; H 2.625 1.455 0.649; H 2.081 2.740 -0.431; H 2.573 0.085 -1.321; H 1.379 1.140 -2.116"}}, {"species": "C2H4", "name": "ethylene", "formula": "C2H4", "smiles": "C=C", "spin": "singlet"}], "run_times": ["search over shapes, conformers and spins, with the learned potential OrbMol-v2, 3 runs (6 to 22 atoms): 14 to 167 s each on 4 vCPUs (AMD EPYC).", "PBE0-D3(BJ) relaxations and vibrations, in the DFT code, 2 runs (16 to 22 atoms): 126 to 195 s each on 8 vCPUs (AMD EPYC).", "single points in four functionals, with PBE0's charges and bond orders, in the DFT code, 3 runs (16 to 22 atoms): 105 to 176 s each on 8 vCPUs (AMD EPYC).", "PBE0-D3(BJ) relaxations and vibrations, in the DFT code (6 atoms): 10 s on 4 vCPUs (AMD EPYC).", "single points in four functionals, with PBE0's charges and bond orders, in the DFT code (6 atoms): 17 s on 4 vCPUs (AMD EPYC).", "CCSD(T) in a triple-zeta basis, and MP2 in a quadruple-zeta one, in the DFT code, 2 runs (22 atoms): 202 to 313 s each on 32 vCPUs (AMD EPYC).", "CCSD(T) in a triple-zeta basis, and MP2 in a quadruple-zeta one, in the DFT code (16 atoms): 84 s on 16 vCPUs (AMD EPYC).", "CCSD(T) in a triple-zeta basis, and MP2 in a quadruple-zeta one, in the DFT code (6 atoms): 5 s on 4 vCPUs (AMD EPYC).", "search for the saddle point, with the learned potential OrbMol-v2 (22 atoms): 578 s on 4 vCPUs (AMD EPYC).", "PBE0-D3(BJ) saddle search and vibrations, in the DFT code (22 atoms): 424 s on 8 vCPUs (AMD EPYC)."]}